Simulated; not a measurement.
{"film": "Mo", "face": "Mo(321)", "precursor": "MoO2I2", "co_reactants": ["H2O"], "about": "A calculated cycle of thermal atomic layer deposition (ALD), in growth on one face of the film itself, so it says nothing of nucleation on another material. Its values are calculated, and use a measurement only where they say so. The precursor and the process may never have been tried, and volatility wasn't calculated. * marks an adsorbed species, (g) a gas and (s) a solid. Formulas show which atoms are joined, and no multiple bonds.", "caveat": "In rev-vdW-DF2's tests of this slab with Cl, CO and an adatom, a finer k-mesh than the energies' moved an energy of adsorption by up to 0.02 eV (0.9%), a wider cell (where the site was the same) by 0.010 eV (0.5%), and more held layers by 0.007 eV (0.4%), where the percentages are of those energies' mean size.", "series": ["Thermal ALD on Mo(321) with H2O, in which the metal's precursor changes", "Thermal ALD on Mo(321) from MoO2I2, in which the co-reactant changes", "Thermal ALD from MoO2I2 and H2O, in which the film or its face changes"], "conditions": "MoO2I2 at 10 Pa for 2 s, then H2O at 100 Pa for 10 s, each followed by 5 s in vacuum.", "method": {"slab": "The slab was cut from the crystal at rev-vdW-DF2's lattice (a = 3.149 Å), and is 8.2 Å thick, with its lowest 45% of atoms held. It has narrow (110) terraces, between close-packed steps.", "dft": "Plane-wave PAW DFT in our DFT code. Each adsorbed fragment and each step was calculated alone on a slab about 11 to 14 Å wide. Learned potentials proposed poses and paths, and rev-vdW-DF2 gave the structures and the adsorbates' harmonic vibrations. r²SCAN+rVV10, optB88-vdW and RPBE are single points on those. optB88-vdW is close kin to rev-vdW-DF2, so their agreement shows little. RPBE has no dispersion, and can leave a molecule unbound on those structures, which acts as a false barrier to its landing, so its kinetics means little for bulky precursors.", "network": "The steps were listed by rule: the loss of each ligand, the scissions of small fragments, chosen transfers of H and of ligands, and the ways to volatile products. A step outside that list may be faster. A metal complex or silane that any of our cycles doses is taken only in the pose in which it lands, even where a step makes it on the face. Some have a form that is lower by 0.2 to about 2 eV, so such a step can be far too slow.", "rates": "Harmonic transition-state theory, on the adsorbates' own modes less a saddle's lowest, with those under 50 cm⁻¹ raised to that, and ideal gases with their full entropy. There's no tunnelling, and equivalent paths count once. Diffusion and a molecule's landing in its adsorbed state are assumed to have no barrier. An atom joins or leaves a solid, with no barrier, as a bare adatom. On a flat face a lone one usually lies well above the solid, so the last ligand may leave more easily at a real step or island. A metal atom can also do so with one of the face's O, as at a kink, and in a further run with one halogen. Either can give etching, which may or may not be real. Where DFT's layers of a compound film's own elements, or of Al or Zn, gather into islands, atoms also pass straight between those and the solids, which can speed etching as well as growth, though a step's values are a lone adatom's. Other atoms first have to leave theirs.", "simulation": "Our own mean-field rate equations, with 15 sites a nm² and nothing fitted to measurements, ran from the clean face for up to 100 cycles. Residues can go on building up for thousands, so even a growth that isn't marked as still changing may later fall, or stop. By-products never return, one with a metal, Si or B but no C or H leaves no faster than its vapour pressure in that functional allows (where it isn't also a reactant, and the calculated solids and 100 Pa of O2 can make it up; RPBE's is often many powers of ten above the others', and can give false etching), and the face keeps its structure. In a cycle, residues stay on top and block the face, and a solid that their chemical potentials favour is only noted. The precursor was also run by itself, on the steps that all its cycles on this face share, and once more with its metal's carbides, nitrides, oxides and phosphides free to grow and one atomic layer of the film within reach. Any carbon of its own can also become graphite, with no barrier, in a third such run, and in no other. In those three its own O, and its N except on a nitride, are crowded as its other fragments are. No other solid has a surface of its own, so the model can miss the growth of an oxide that ends a real window. The cycles ended sooner only where they repeated exactly, or were very slow to integrate. Any others are marked as still changing if their deposit varied by over 5% plus 0.005 atoms a nm² in the last 30, unless they swing. A swing's mean can depend on the time steps. Bare foreign adatoms that are under 1e-20 a site name no solid, unless the face also holds islands of them, or bare carbon chains. A gas whose solids weren't calculated is assumed to have another halide's vapour pressure: MoOI4 takes MoOBr4's. In rev-vdW-DF2 at 300 °C, 37 pairs of one metal's like chlorides, bromides and iodides, of which at least one was under 100 Pa, differed by a mean 0.8 powers of ten (6% of the free energy of vaporisation), and Mo's and Rh's fluorides by up to 4.", "crowding": "A fragment's binding weakens as in DFT's layers of it, or of one with the same two or more atoms other than H, and steeply beyond the densest, which a small cell can make too sharp for a large ligand. Any other, and NH3, is raised by the layer's spreading pressure times its van der Waals footprint, and if it's volatile by at most its binding. Any attraction in DFT's layers is left out, unless single atoms gather into islands. A gas with a calculated vapour pressure counts as volatile above 1e-4 Pa, a sharp switch that can itself start or stop the growth. Only this cycle's own layers lend their curves, so another cycle on this face may crowd the same fragment differently. A molecule that may lie on top of the layer takes almost no room, so one that evaporates slowly can pile up past a layer. A metal complex's saddle is raised as its reactants are, and any other by the mean of its two sides. There are no hydrogen bonds between unlike species, so NH3 and H2O are hindered too much. In 5678 of our rev-vdW-DF2 calculations of a fragment or a saddle in a layer of another, made after this rule was chosen, the mean rise was 0.52 eV, and 0.80 eV by this rule, whose mean error was 0.50 eV (77% of the rises' mean size). 40% of those layers were of O, CO, Cl or F, and 75% on pure metals. A full layer can jam, since a step's products need their whole size in it, which can give a false lack of growth. Growth can be very sensitive to those sizes: making one residue 7% smaller cut one cycle's a hundredfold, and giving fragments that differ only in H their own sizes, in place of one, moved some onsets by over 200 K, in several functionals alike. The model also assumes that H crowds only H, that bare metal atoms crowd only each other, that a co-reactant's own O, N, halogen, Si, B, Al or Zn species crowd only each other (but for O beside a halide or oxide precursor), and that all the rest crowd each other. In DFT's layers those groups do crowd each other. The assumption stands in for a real layer's defects and for reactions on top of it, so the groups' amounts can add up to more than a real face holds. One further run has a single group."}, "checks_against_measurements": ["This model missed our pass mark against published processes (70% of each outcome right, and temperatures within 50 K, better than guessing their median and 75% in order). So did an earlier version, whose cases guided its changes. It ran at its own doses, on flat faces, and is fitted to no case, but wasn't built blind to any. Growth counted, self-limited or not, at any temperature that the paper tried, unless one foreign solid stayed favoured. The figures are rev-vdW-DF2's. Its new cases are too few for a pass. Of 6 processes that grew the metal, it grew it in 3, but all of those are just old cases with one more dose. In 6 that grew an oxide or a nitride, it grew no metal, but nothing else either. For 7 precursors, its temperatures of decomposition were a mean 219 K from the published ones (42% of the absolute temperature; +162 K with its sign), or 120 K (23%; +40 K) if their carbon can become graphite, against 85 K for guessing their median. Many of the published ones are only upper bounds, and one is disputed. On the old cases, which are no test of the changes, it grew the metal in 19 of the 24 that did (RPBE in 4, and rev-vdW-DF2 in 2 if every adsorbate crowds every other), and wrongly in 3 of the 11 that didn't. It was off by 78 K (16%; +58 K) in 18 lowest reported temperatures of growth, against 47 K for guessing, and by 267 K (50%; +255 K) in 8 of decomposition, or 126 K (24%; +37 K) with graphite, against 86 K. Temperatures outside 50 to 650 °C count as those ends, and without graphite 9 of the 15 precursors didn't decompose below 650 °C. Most of the processes that grew the metal burn the ligands of Ru, Rh or Ir, and none confirms the model's growth from a chloride, or of a silicide or an aluminide.", "Against the tabulated enthalpies of 26 whole reactions of 12 precursors (halides, carbonyls and RuO₄), for each molecule of precursor, the mean absolute error was 1.57 eV (47% of the mean size) in rev-vdW-DF2, 1.59 (47%) in r²SCAN+rVV10, 1.94 (57%) in optB88-vdW and 1.76 (52%) in RPBE. Every one was too far uphill in every method, so the methods' spread doesn't show this error. VASP repeated three of them in all but RPBE, and was a further 0.05 to 0.36 eV uphill (2% to 13% of the error). In rev-vdW-DF2, 93 differences between them of over 0.3 eV (5.1 on average) were 15% off, and 95% had the right sign. So rev-vdW-DF2 missed our pass mark (0.5 eV and 15%). For 3 that burn two precursors' ligands, the mean absolute error was 5.53 eV (8.9% of the mean size) in rev-vdW-DF2, 4.46 (7.1%) in r²SCAN+rVV10, 5.67 (9.1%) in optB88-vdW and 4.88 (7.8%) in RPBE. So rev-vdW-DF2 missed our pass mark (the same).", "Against 15 barriers of small molecules on Ru, Rh, Ir and NiAl, derived from measurements (three are those of functionals that match molecular beams, one of them RPBE), the mean absolute error was 0.41 eV (46% of the mean size) in rev-vdW-DF2, 0.50 (55%) in r²SCAN+rVV10, 0.35 (39%) in optB88-vdW and 0.16 (18%) in RPBE. On average rev-vdW-DF2 put the 7 from the gas 0.56 eV (77%) too low, the 5 splittings on the surface 0.29 eV (31%) too low and the 3 recombinations 0.28 eV (22%) too high. In rev-vdW-DF2, 29 differences between them of over 0.2 eV (0.87 on average) were 58% off, and 86% had the right sign. So rev-vdW-DF2 missed our pass mark (0.2 eV and 25%, with differences under 50% off and 85% right in sign). RPBE met it. Trends between faces are barely tested. No measured case had a halogen, a precursor or a large ligand, or was on Mo or a silicide.", "Against 9 binding energies of H, O and small molecules on Ru, Rh and Ir, derived from measurements, the mean absolute error was 0.33 eV (29% of the mean size) in rev-vdW-DF2, 0.49 (43%) in r²SCAN+rVV10, 0.33 (29%) in optB88-vdW and 0.29 (25%) in RPBE. In rev-vdW-DF2, all of them were too strong. RPBE's error is mostly that of NH₃ and two alkanes, which it binds too weakly or not at all. In rev-vdW-DF2, 7 differences between them of over 0.2 eV (0.61 on average) were 25% off, and 100% had the right sign. So rev-vdW-DF2 missed our pass mark (0.2 eV and 25%, with differences under 50% off and 85% right in sign). Trends between faces are barely tested. No measured case had a halogen, a precursor or a large ligand, or was on Mo or a compound."], "this_network": {"fragments": 26, "steps": {"with a saddle": 30, "with no saddle on their lowest proposed path": 4, "with an estimated top": 5, "dropped, since a fragment of theirs falls apart by itself": 1}, "layers": 4}, "how_steps_are_given": "Each functional's list is the reaction energy and the barrier (electronic, in eV), and log10 of the rate constant per second at 200, 300 and 400 °C. All are for the bare face, and count from reactants that lie apart, so crowding changes them. A rate is the constant times each reactant's coverage, and a landing's is for one site at its dose's pressure. The bonds and the prefactor are rev-vdW-DF2's, and the prefactor goes with the electronic barrier at 300 °C. The lists of fastest steps rank only scissions, chosen transfers and desorption, and not additions or most other reverse steps, which may be faster.", "cycle": {"simulation": "rev-vdW-DF2's at 400 °C", "outcome": "no growth of Mo, with solid MoO2 favoured", "route": "A closed route for one unit of film, which doesn't run at any useful rate. It's pieced together from the commonest steps in any of that simulation's cycles, with a preference for taking up a co-reactant and for ordinary by-products.", "net": {"reaction": "MoO2I2(g) + H2O(g) → Mo(s) + 3/2 O2(g) + 2 HI(g)", "electronic energy, and free energy at 200, 300 and 400 °C with each gas at 1 bar, in eV": {"rev-vdW-DF2": [7.85, 6.7, 6.52, 6.33], "r²SCAN+rVV10": [7.86, 6.71, 6.53, 6.34], "optB88-vdW": [8.07, 6.92, 6.73, 6.54], "RPBE": [7.91, 6.76, 6.57, 6.39]}, "agreement": "The functionals agree on the sign at 300 °C, where they differ by up to 0.21 eV, or 3% of its mean size.", "by_other_methods": {"about": "Enthalpy at 298 K, partly from measurement. The gases and the solid's free atoms are in each method, in Gaussians, with rev-vdW-DF2's vibrations. The atoms condense by their elements' measured enthalpies of sublimation (CRC Handbook, 2000), and a compound forms from its elements in rev-vdW-DF2. It has no spin–orbit coupling, whose lowering of a heavy atom would put deposition further downhill. No rate or simulation uses it. Against the tabulated enthalpies of 12 reductions of gaseous halides and oxides by H₂, the mean absolute error was 0.46 eV (20% of the mean size) in ωB97M-V, 0.55 (23%) in ωB97M(2) and 0.35 (15%) in CCSD(T). So ωB97M-V missed our pass mark (0.5 eV and 15%). On the 26 reactions by which the slabs' methods were checked, the mean absolute error was 0.72 eV (21% of the mean size) in ωB97M-V, 0.85 (25%) in ωB97M(2) and 0.32 (9.4%) in CCSD(T). On the 3 that burn ligands, the mean absolute error was 1.68 eV (2.7% of the mean size) in ωB97M-V, 1.68 (2.7%) in ωB97M(2) and 0.32 (2.1%) in CCSD(T) (on the 1 that gave a value). No scored case had Rh or Ir.", "enthalpy_at_25_°C_eV": {"CCSD(T)": 7.03, "ωB97M-V": 6.19, "ωB97M(2)": 7.37}}}, "doses": [{"dose": "MoO2I2", "sum": "MoO2I2(g) + 2 H* → Mo(s) + 2 HI(g) + 2 O*", "steps": [{"step": "MoO2I2(g) → MoO2I2*", "rev-vdW-DF2": [-7.06, 0.0, 3.6, 3.6, 3.5], "r²SCAN+rVV10": [-7.81, 0.0, 3.6, 3.6, 3.5], "optB88-vdW": [-6.9, 0.0, 3.6, 3.6, 3.5], "RPBE": [-4.81, 0.0, 3.6, 3.6, 3.5]}, {"step": "MoO2I2* → MoOI2* + O*", "note": "In DFT further bonds parted beyond its top.", "rev-vdW-DF2": [-0.68, 0.19, 10.5, 10.8, 11.1], "r²SCAN+rVV10": [-0.75, 0.18, 10.6, 11.0, 11.2], "optB88-vdW": [-0.67, 0.15, 10.9, 11.2, 11.4], "RPBE": [-0.84, 0.09, 11.6, 11.8, 11.9], "bonds_at_the_saddle": "Mo–O 2.37 Å", "log10_prefactor": 12.5}, {"step": "MoOI2* → MoOI* + I*", "rev-vdW-DF2": [-0.28, 0.06, 11.4, 11.5, 11.6], "r²SCAN+rVV10": [-0.34, 0.05, 11.5, 11.6, 11.7], "optB88-vdW": [-0.3, 0.04, 11.6, 11.7, 11.7], "RPBE": [-0.4, 0.01, 11.9, 11.9, 12.0], "bonds_at_the_saddle": "Mo–I 4.05 Å", "log10_prefactor": 12.0}, {"step": "MoOI* → MoO* + I*", "rev-vdW-DF2": [-0.04, 0.11, 10.7, 11.0, 11.1], "r²SCAN+rVV10": [-0.05, 0.14, 10.5, 10.7, 10.9], "optB88-vdW": [-0.04, 0.08, 11.0, 11.2, 11.3], "RPBE": [-0.08, 0.06, 11.3, 11.4, 11.5], "bonds_at_the_saddle": "Mo–I 4.13 Å", "log10_prefactor": 11.9}, {"step": "MoO* → Mo(s) + O*, as at a kink, with no saddle by assumption", "reaction_energy_eV": {"rev-vdW-DF2": -0.34, "r²SCAN+rVV10": -0.37, "optB88-vdW": -0.3, "RPBE": -0.28}}, {"step": "H* + O* → OH*", "times": "2", "rev-vdW-DF2": [0.78, 1.6, -3.4, -0.5, 1.6], "r²SCAN+rVV10": [0.85, 1.74, -5.0, -1.8, 0.5], "optB88-vdW": [0.78, 1.66, -4.1, -1.1, 1.1], "RPBE": [0.66, 1.68, -4.3, -1.2, 1.0], "bonds_at_the_saddle": "O–H 1.29 Å", "log10_prefactor": 13.6}, {"step": "OH* + I* → HI* + O*", "times": "2", "rev-vdW-DF2": [1.69, 1.73, -4.3, -1.3, 0.8], "r²SCAN+rVV10": [1.9, 1.97, -6.9, -3.5, -1.1], "optB88-vdW": [1.69, 1.73, -4.3, -1.4, 0.7], "RPBE": [1.79, 1.88, -5.9, -2.7, -0.4], "bonds_at_the_saddle": "I–H 1.72 Å, H–O 1.90 Å", "log10_prefactor": 13.8}, {"step": "HI* → HI(g)", "times": "2", "rev-vdW-DF2": [0.97, 0.97, 5.2, 6.8, 8.0], "r²SCAN+rVV10": [1.07, 1.07, 4.1, 5.9, 7.2], "optB88-vdW": [0.96, 0.96, 5.3, 7.0, 8.1], "RPBE": [0.42, 0.42, 11.0, 11.7, 12.1], "log10_prefactor": 15.4}]}, {"dose": "H2O", "sum": "H2O(g) + 2 O* → 3/2 O2(g) + 2 H*", "steps": [{"step": "H2O(g) → H2O*", "rev-vdW-DF2": [-0.85, 0.0, 5.3, 5.2, 5.2], "r²SCAN+rVV10": [-0.98, 0.0, 5.3, 5.2, 5.2], "optB88-vdW": [-0.85, 0.0, 5.3, 5.2, 5.2], "RPBE": [-0.47, 0.0, 5.3, 5.2, 5.2]}, {"step": "H2O* + O* → 2 OH*", "note": "Its lowest proposed path had no saddle. Any further barrier is the height of a pose on that path over the lowest one.", "rev-vdW-DF2": [-0.94, 0.0, 12.7, 12.5, 12.3], "r²SCAN+rVV10": [-1.05, 0.0, 12.7, 12.5, 12.3], "optB88-vdW": [-0.99, 0.0, 12.7, 12.5, 12.3], "RPBE": [-1.0, 0.22, 9.8, 10.1, 10.3], "log10_prefactor": 12.5}, {"step": "OH* → H* + O*", "times": "2", "rev-vdW-DF2": [-0.78, 0.82, 5.7, 7.0, 7.9], "r²SCAN+rVV10": [-0.85, 0.89, 4.9, 6.3, 7.3], "optB88-vdW": [-0.78, 0.89, 5.0, 6.4, 7.3], "RPBE": [-0.66, 1.02, 3.6, 5.2, 6.3], "bonds_at_the_saddle": "O–H 1.29 Å", "log10_prefactor": 14.1}, {"step": "2 O* → O2*, with no saddle by assumption", "times": "3/2", "note": "Many starts of O2* fell apart as they relaxed on the learned potential PET-MAD, so the simulation lets it split and rejoin with no saddle, beside any path that has one. DFT didn't test that.", "reaction_energy_eV": {"rev-vdW-DF2": 4.68, "r²SCAN+rVV10": 4.94, "optB88-vdW": 4.68, "RPBE": 4.44}}, {"step": "O2* → O2(g)", "times": "3/2", "rev-vdW-DF2": [3.82, 3.82, -23.7, -16.7, -11.8], "r²SCAN+rVV10": [3.92, 3.92, -24.7, -17.6, -12.6], "optB88-vdW": [3.86, 3.86, -24.1, -17.1, -12.1], "RPBE": [3.13, 3.13, -16.4, -10.7, -6.7], "log10_prefactor": 16.9}]}]}, "competing_reactions": {"fastest_steps_of_each_reactant_and_ligand": {"MoO2I2*": [{"step": "MoO2I2* → MoO2I* + I*, with no saddle by assumption", "note": "Many starts of MoO2I2* fell apart as they relaxed on the learned potential PET-MAD, so the simulation lets it split and rejoin with no saddle, beside any path that has one. DFT didn't test that.", "reaction_energy_eV": {"rev-vdW-DF2": -0.19, "r²SCAN+rVV10": -0.22, "optB88-vdW": -0.2, "RPBE": -0.24}}, {"step": "MoO2I2* → MoO2I* + I*", "rev-vdW-DF2": [-0.19, 0.19, 10.7, 11.1, 11.3], "r²SCAN+rVV10": [-0.22, 0.18, 10.9, 11.2, 11.4], "optB88-vdW": [-0.2, 0.2, 10.6, 11.0, 11.3], "RPBE": [-0.24, 0.15, 11.2, 11.4, 11.6], "bonds_at_the_saddle": "Mo–I 3.27 Å", "log10_prefactor": 12.8}, {"step": "MoO2I2* → MoOI2* + O*", "values": "as above"}, {"step": "MoO2I2* → MoO2I2(g)", "rev-vdW-DF2": [7.06, 7.06, -56.3, -43.4, -34.3], "r²SCAN+rVV10": [7.81, 7.81, -64.3, -50.0, -39.9], "optB88-vdW": [6.9, 6.9, -54.6, -41.9, -33.0], "RPBE": [4.81, 4.81, -32.3, -23.5, -17.4], "log10_prefactor": 18.7}], "H2O*": [{"step": "H2O* + O* → 2 OH*", "values": "as above"}, {"step": "H2O* → OH* + H*", "rev-vdW-DF2": [-1.72, 0.36, 10.4, 10.7, 11.0], "r²SCAN+rVV10": [-1.91, 0.39, 10.0, 10.4, 10.7], "optB88-vdW": [-1.76, 0.38, 10.2, 10.5, 10.8], "RPBE": [-1.67, 0.54, 8.5, 9.2, 9.7], "bonds_at_the_saddle": "O–H 1.29 Å", "log10_prefactor": 13.9}, {"step": "H2O* → H2O(g)", "rev-vdW-DF2": [0.85, 0.85, 6.8, 8.2, 9.1], "r²SCAN+rVV10": [0.98, 0.98, 5.4, 7.1, 8.2], "optB88-vdW": [0.85, 0.85, 6.8, 8.2, 9.2], "RPBE": [0.47, 0.47, 10.8, 11.5, 12.0], "log10_prefactor": 15.7}]}, "the_precursor_alone": {"about": "One dose and purge of the precursor on the clean face at 400 °C, in rev-vdW-DF2's simulation.", "gases_given_off_less_taken_up_per_nm2": {"MoO2I2(g)": -10, "MoOI3(g)": 5.5, "I2(g)": 2.0, "MoI4(g)": 0.052, "I(g)": 0.015}, "left_on_each_nm2": {"O*": 15}, "doubt": "For its gases to leave at 400 °C, the model's crowding has to weaken their binding: MoOI3's by at least 4.7 eV and I2's by at least 3.1 eV. On a real face they may stay, or react in another way.", "one_of_its_routes": "MoO2I2(g) → 1/3 Mo(s) + 2/3 MoOI3(g) + 4/3 O*", "steps": [{"step": "MoO2I2(g) → MoO2I2*", "values": "as above"}, {"step": "MoO2I2* → MoOI2* + O*", "times": "2/3", "values": "as above"}, {"step": "MoO2I2* → MoO2I* + I*, with no saddle by assumption", "times": "1/3", "values": "as above"}, {"step": "MoO2I* → MoO2* + I*", "times": "1/3", "rev-vdW-DF2": [-0.94, 0.13, 10.8, 11.1, 11.2], "r²SCAN+rVV10": [-0.99, 0.1, 11.1, 11.3, 11.4], "optB88-vdW": [-0.94, 0.13, 10.8, 11.1, 11.2], "RPBE": [-1.11, 0.1, 11.2, 11.3, 11.5], "bonds_at_the_saddle": "Mo–I 3.26 Å", "log10_prefactor": 12.2}, {"step": "MoOI2* + I* → MoOI3*", "times": "2/3", "rev-vdW-DF2": [0.93, 0.96, 1.7, 3.5, 4.8], "r²SCAN+rVV10": [1.02, 1.04, 0.8, 2.8, 4.1], "optB88-vdW": [0.85, 0.9, 2.4, 4.0, 5.2], "RPBE": [1.04, 1.08, 0.5, 2.5, 3.9], "bonds_at_the_saddle": "Mo–I 3.24 Å", "log10_prefactor": 12.0}, {"step": "MoOI3* → MoOI3(g)", "times": "2/3", "rev-vdW-DF2": [7.51, 7.51, -59.8, -46.0, -36.4], "r²SCAN+rVV10": [8.11, 8.11, -66.3, -51.4, -40.9], "optB88-vdW": [7.34, 7.34, -58.0, -44.6, -35.1], "RPBE": [5.24, 5.24, -35.6, -26.1, -19.4], "log10_prefactor": 20.0}, {"step": "MoO2* → MoO* + O*", "times": "1/3", "rev-vdW-DF2": [0.12, 0.96, 3.1, 4.9, 6.2], "r²SCAN+rVV10": [0.07, 0.96, 3.2, 4.9, 6.2], "optB88-vdW": [0.12, 0.91, 3.6, 5.3, 6.5], "RPBE": [0.03, 0.9, 3.7, 5.4, 6.6], "bonds_at_the_saddle": "Mo–O 2.34 Å", "log10_prefactor": 13.3}, {"step": "MoO* → Mo(s) + O*, as at a kink, with no saddle by assumption", "times": "1/3", "values": "as above"}]}, "by_thermodynamics": {"about": "Each reactant's most favourable overall reaction by itself or with the film, whatever its rate, among the calculated solids and this network's gases, by rev-vdW-DF2's free energy at 300 °C.", "MoO2I2": {"reaction": "Mo(s) + MoO2I2(g) → MoI2(s) + MoO2(s)", "electronic energy, and free energy at 200, 300 and 400 °C with each gas at 1 bar, in eV": {"rev-vdW-DF2": [-2.69, -1.48, -1.24, -1.01], "r²SCAN+rVV10": [-3.13, -1.92, -1.68, -1.45], "optB88-vdW": [-2.95, -1.74, -1.5, -1.27], "RPBE": [-0.73, 0.47, 0.71, 0.95]}, "agreement": "The functionals disagree on the sign at 300 °C, where they differ by up to 2.39 eV, or 186% of its mean size."}, "H2O": {"reaction": "1/2 Mo(s) + H2O(g) → 1/2 MoO2(s) + H2(g)", "electronic energy, and free energy at 200, 300 and 400 °C with each gas at 1 bar, in eV": {"rev-vdW-DF2": [-0.71, -0.67, -0.63, -0.59], "r²SCAN+rVV10": [-0.76, -0.72, -0.67, -0.63], "optB88-vdW": [-0.9, -0.86, -0.81, -0.77], "RPBE": [-0.23, -0.19, -0.15, -0.11]}, "agreement": "The functionals agree on the sign at 300 °C, where they differ by up to 0.66 eV, or 117% of its mean size."}}, "decomposition_in_the_gas": {"method": "Single points in Gaussian bases in our DFT code, on PBE0-D3(BJ) structures, for the single steps that a search with the learned potential OrbMol-v2 found likeliest. Saddles have transition-state theory's rates, and bonds that break without one a ceiling, from rejoining at every collision. The rates are for 10 Pa of the vapour in 100 Pa of N2, and are forward ones alone, so less is lost where the products rejoin. Surfaces, chains and routes of several steps aren't counted, and can be far faster. Against 5 measured rates of silanes' and aluminium alkyls' eliminations at high pressure, the rates were off by a mean factor of 18.1 in ωB97M-V, 19.8 in PBE0-D3(BJ) and 86.0 in r²SCAN-D4. As free-energy barriers, in ωB97M-V, 8 differences between them of over 0.2 eV (0.68 on average) were 29% off, and 100% had the right sign. So ωB97M-V missed our pass mark (tenfold, with differences under 50% off and 85% right in sign). No transition metal's rate was checked, nor the slowing at low pressure. These rates aren't in the simulation.", "MoO2I2": {"fastest_at_400_°C": "MoO2I2 → MoO2I + I", "log10 of a ceiling on the calculated channels' forward rate per second at 200, 300 and 400 °C": {"ωB97M-V": [-12.8, -8.4, -5.3], "PBE0-D3(BJ)": [-15.4, -10.5, -7.0], "r²SCAN-D4": [-16.6, -11.4, -7.8], "ωB97M(2)": [-16.1, -11.0, -7.5], "CCSD(T)": [-15.3, -10.3, -6.9]}}, "H2O": {"fastest_at_400_°C": "H2O → OH + H", "log10 of a ceiling on the calculated channels' forward rate per second at 200, 300 and 400 °C": {"ωB97M-V": [-45.4, -36.0, -29.4], "PBE0-D3(BJ)": [-44.1, -35.0, -28.5], "r²SCAN-D4": [-44.1, -34.9, -28.5], "ωB97M(2)": [-45.7, -36.3, -29.6], "CCSD(T)": [-45.7, -36.3, -29.6]}}}}, "simulated_growth": {"about": "Simulated every 25 °C. Growth is the metal's atoms a nm² in the last cycle, and counts from 0.15. It's unlimited, as in chemical vapour deposition, if it's over 30 or if a dose of the precursor by itself still deposits over a quarter as much after 200 to 1,900 s of it, on the shared steps, which lack any traps or routes that this cycle's add. That deposit may then still be changing, by tenfold or more. What one reactant deposits otherwise is named at about that share, and etching is a net loss of the metal. Such rates assume an endless supply of gas. Self-limited growth needn't be saturated, since the cycle may clear the residues that stop a reactant by itself. A window is where growth is self-limited, the metal's share of the deposit is within 9 at.% of the film's, the precursor doesn't go on depositing with its residues, and no foreign solid is named. One is named only if it's favoured at the end of every dose (in unlimited growth, of the precursor's), among the elements and the incomplete set of compounds, nearly all binary, that were calculated. The face also has to hold over one atom a nm² of each of its foreign elements, even if only in whole ligands, so a solid may be favoured within a window too. Of several, the one that gains most for each of its atoms is named, though another may be more stable. All four functionals put every checked deposition from a halide, a carbonyl or RuO4 too far uphill, by about half of its enthalpy's mean size, so a lack of growth, or etching, may be false even where they agree.", "doubt": "In the model all sites are alike, and each fragment and top has the best place that was found, so on this face every site can act as the step's edge, and the terraces have no paths of their own. MoO3 leaves as fast as its vapour pressure in the model allows at 650 °C in rev-vdW-DF2. That rate is an upper bound, and the pressure can be several powers of ten off, so any etching, onset or end of growth there is unsure. In rev-vdW-DF2 MoO2I2's dose is over 10,000 times its vapour pressure at 50 to 75 °C, so it would probably just condense there. The model doesn't let it, so any growth there may be false. Near or below the simulated amounts of O*, DFT's layers rebuild the face or react, so their saturation is unsure, and a real face may go on reacting.", "rev-vdW-DF2": {"outcomes": {"50 to 225 °C": "no growth of Mo, with solid MoO2 favoured", "250 to 325 °C": "no growth of Mo, with solid MoO2 favoured; the precursor by itself deposits more if its residues can form MoO2", "350 to 650 °C": "no growth of Mo, with solid MoO2 favoured"}, "°C": [100, 150, 200, 250, 300, 350, 400], "Mo in a cycle": [0, 0, 0, 0, 0, 0, 0], "Mo from the precursor alone": [0, 0, 0.023, 0.027, 0, 0, 0], "the same if its residues can form solids": [0, 0, 0.024, 0.36, 1.1, 0.02, 0], "at_400_°C_where_the_cycles_give_no_growth": {"left_on_each_nm2": {"O*": 22}}}, "r²SCAN+rVV10": {"outcomes": {"50 to 650 °C": "no growth of Mo, with solid MoO2 favoured"}, "°C": [100, 150, 200, 250, 300, 350, 400], "Mo in a cycle": [0, 0, 0, 0, 0, 0, 0], "Mo from the precursor alone": [0, 0, 0, 0.029, 0, 0, 0], "at_400_°C_where_the_cycles_give_no_growth": {"left_on_each_nm2": {"O*": 22}}}, "optB88-vdW": {"outcomes": {"50 to 225 °C": "no growth of Mo, with solid MoO2 favoured", "250 to 350 °C": "no growth of Mo, with solid MoO2 favoured; the precursor by itself deposits more if its residues can form MoO2", "375 to 650 °C": "no growth of Mo, with solid MoO2 favoured"}, "°C": [100, 150, 200, 250, 300, 350, 400], "Mo in a cycle": [0, 0, 0, 0, 0, 0, 0], "Mo from the precursor alone": [0, 0, 0.028, 0.027, 0, 0, 0], "the same if its residues can form solids": [0, 0.035, 0.023, 0.29, 1.1, 0.74, 0.0093], "at_400_°C_where_the_cycles_give_no_growth": {"left_on_each_nm2": {"O*": 22}}}, "RPBE": {"outcomes": {"50 to 500 °C": "no growth of Mo", "525 to 550 °C": "etching", "575 to 650 °C": "the equations couldn't be integrated"}, "°C": [100, 150, 200, 250, 300, 350, 400], "Mo in a cycle": [0, 0, 0, 0, 0, 0, -0.0059], "Mo from the precursor alone": [0, 0, 0, 0, 0, 0, -0.0052], "at_400_°C_where_the_cycles_give_no_growth": {"left_on_each_nm2": {"MoO3*": 3.4, "O*": 2.9}}}, "rev-vdW-DF2, if every adsorbate crowds every other": {"50 to 225 °C": "no growth of Mo, with solid MoO2 favoured", "250 to 325 °C": "no growth of Mo, with solid MoO2 favoured; the precursor by itself deposits more if its residues can form MoO2", "350 to 650 °C": "no growth of Mo, with solid MoO2 favoured"}, "rev-vdW-DF2, if a metal atom can join or leave the film with one halogen, as at a kink": {"50 to 225 °C": "no growth of Mo, with solid MoO2 favoured", "250 to 325 °C": "no growth of Mo, with solid MoO2 favoured; the precursor by itself deposits more if its residues can form MoO2", "350 to 650 °C": "no growth of Mo, with solid MoO2 favoured"}}, "one_simulated_cycle": {"about": "Cycle 100 of rev-vdW-DF2's simulation at 400 °C, on each nm². Only the largest amounts are given.", "doses": [{"dose": "MoO2I2", "gases_given_off_less_taken_up": {}, "left_after_its_purge": {"O*": 22}}, {"dose": "H2O", "gases_given_off_less_taken_up": {}, "left_after_its_purge": {"O*": 22}}]}, "simulated_window_up_to_400_°C": {"rev-vdW-DF2": "none", "r²SCAN+rVV10": "none", "optB88-vdW": "none", "RPBE": "none", "agreement": "No functional has one.", "rev-vdW-DF2, if every adsorbate crowds every other": "none", "rev-vdW-DF2, if a metal atom can join or leave the film with one halogen, as at a kink": "none"}}